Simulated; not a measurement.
{"formula": "ScPdCuAu", "space_group": "F-43m", "property": "orbital make-up of the electronic states", "method": {"name": "r²SCAN, with Löwdin's projections of the states", "program": "our DFT code", "known_error": "In our tests on 61 crystals, our DFT code and VASP agreed within 0.05 eV on a centre and 1 point on a share nine times in ten, but another choice of orbitals often changes a share by 10 to 60% of itself, and typically moves a centre by 0.1 eV, or by 0.3 for an early metal's d and 0.7 for a metal's p."}, "notes": ["Our DFT code projects the states on free atoms' orbitals, made orthogonal by Löwdin's method, and our own script averages over energy, so counts and shares are approximate.", "A shell's centre is the mean energy of the middle 80% of its filled states, over all its element's atoms, and its marks are the means around their 10% and 90% points. Its count includes its share of the bonds, so a formally empty shell has one too.", "Energies are from the Fermi level, and states are counted down to −12 eV, or −17 for Sc 3d. A shell may have gaps between its marks, so its centre is a mean and needn't be a level. Weight in a distant band can pull a mark far out, and the centre too.", "Densities of states are of both spins, and are converged to about 5%, except beside narrow peaks and in dips. Those at the Fermi level are averaged over about 0.1 eV, so beside a steep edge they take in its tail.", "The d shell of Sc is wide enough to take in part of the neighbours' states, so its weight in the filled states and at the Fermi level can be too high.", "These states are calculated without spin–orbit coupling, which would split Au 5d."], "caution": "Some of these results are doubtful; see the notes after them.", "values": {"filled_shells": {"Sc 3d": {"electrons_per_atom": 1.8, "centre_eV": -2.94, "lower_mark_eV": -5.8, "upper_mark_eV": -0.3}, "Pd 4d": {"electrons_per_atom": 9.4, "centre_eV": -3.13, "lower_mark_eV": -4.8, "upper_mark_eV": -1.8}, "Cu 3d": {"electrons_per_atom": 9.8, "centre_eV": -2.49, "lower_mark_eV": -4.0, "upper_mark_eV": -1.8}, "Au 5d": {"electrons_per_atom": 9.6, "centre_eV": -5.32, "lower_mark_eV": -5.9, "upper_mark_eV": -3.3}}, "states_at_the_fermi_level_per_eV_per_atom": 0.47, "mean_states_per_eV_per_atom_in_ranges_from_the_fermi_level": {"−1.5 to 0 eV": 0.43, "−0.3 to 0 eV": 0.44, "0 to 0.3 eV": 0.51, "0 to 1.5 eV": 0.53}, "shares_at_the_fermi_level_percent": {"Sc 3d": 38, "Pd 4d": 9, "Cu 3d": 4, "Au 5d": 4, "the rest": 45}, "states_at_the_fermi_level_per_eV_per_atom_of_its_element": {"Sc 3d": 0.72, "Pd 4d": 0.16, "Cu 3d": 0.082, "Au 5d": 0.077}}, "structure": {"cell": {"a": 6.358}, "sites": [["Sc", "4a", 0, 0, 0], ["Pd", "4c", 0.25, 0.25, 0.25], ["Cu", "4b", 0.5, 0.5, 0.5], ["Au", "4d", 0.75, 0.75, 0.75]], "relaxed_in": "r²SCAN", "starting_structure": "a calculated one from the Alexandria database"}, "ground_state": {"method": "r²SCAN", "program": "our DFT code", "energy_above_hull_meV_per_atom": 121, "magnetic_order": "none"}, "notes_on_the_results": {"notes": ["Within 1.5 eV of the Fermi level the density of states, per eV and atom and averaged over about 0.1 eV, is highest (0.83) at the lower end of that range. Within 1.5 eV of the Fermi level it is lowest (0.32) at −0.95 eV.", "The rest of the states lies in shells that aren't named, such as most elements' outer s, or in no orbital, as between the atoms. At the Fermi level it is so large that the named shells are a poor description. Most metals' empty p shells aren't projected on, so their neighbours' counts and shares take in part of that weight."]}, "run_times": {"this_property": ["Our DFT code, r²SCAN single point with density of states (4 atoms, 10×10×10 k-mesh, 18×18×18 k-mesh for the density of states): 47 s on 4 vCPUs (Intel Xeon)."]}}